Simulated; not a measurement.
{"series": "MoO2Cl2* + Al* → MoO2Cl* + AlCl* on Mo(321)", "what_changes": "the layer that covers the face", "about": "These values are gathered from the members' own records, and the series may have further members that aren't given here. A pair of members is compared in the methods that have both. The methods disagree on it if two put it in opposite orders, each by more than any stated margin, and it's otherwise too close to tell if one is within that margin. Signs are counted likewise. A percentage is null where the mean size is within the margin. Agreement between methods doesn't show that they're right.", "quantities": [{"quantity": "the top above the reactants, in eV", "methods_and_checks": ["Plane-wave PAW DFT. rev-vdW-DF2 made the structures and vibrations, from starts that learned potentials proposed, and r²SCAN+rVV10, optB88-vdW and RPBE are single points on those structures. optB88-vdW is close kin to rev-vdW-DF2, so their agreement shows little. RPBE has no dispersion, so it binds large fragments too weakly, to the slab and to each other. A star marks what is adsorbed. Energies are electronic, with no zero-point energy unless they say so. PET-MAD ran with D3 dispersion. A covered cell keeps its whole layer, and no barrier to getting through that is counted. Against 15 barriers of small molecules on Ru, Rh, Ir and NiAl, derived from measurements (three are those of functionals that match molecular beams, one of them RPBE), the mean absolute error was 0.41 eV (46% of the mean size) in rev-vdW-DF2, 0.50 (55%) in r²SCAN+rVV10, 0.35 (39%) in optB88-vdW and 0.16 (18%) in RPBE. On average rev-vdW-DF2 put the 7 from the gas 0.56 eV (77%) too low, the 5 splittings on the surface 0.29 eV (31%) too low and the 3 recombinations 0.28 eV (22%) too high. In rev-vdW-DF2, 29 differences between them of over 0.2 eV (0.87 on average) were 58% off, and 86% had the right sign. So rev-vdW-DF2 missed our pass mark (0.2 eV and 25%, with differences under 50% off and 85% right in sign). RPBE met it. Trends between faces are barely tested. No measured case had a halogen, a precursor or a large ligand, or was on Mo or a silicide. That check is of clean faces. Among spectators only two values were checked, water's binding among O on Ru and CO's barrier to burning among O on Rh (with 0.44 of a layer, against the measured 0.5), and the mean absolute error was 0.18 eV (20% of the mean size) in rev-vdW-DF2, 0.33 (37%) in r²SCAN+rVV10, 0.18 (21%) in optB88-vdW and 0.27 (30%) in RPBE. These are too few for a pass."], "members": [{"member": "none", "rev-vdW-DF2": 0.64, "r²SCAN+rVV10": 0.63, "optB88-vdW": 0.62, "RPBE": 0.43}, {"member": "Al*, 6 in the cell, or 5.4 a nm²", "note": "Its own record lists doubts.", "rev-vdW-DF2": 0.41, "r²SCAN+rVV10": 0.51, "optB88-vdW": 0.39, "RPBE": 0.37}], "agreement": {"margin": 0.05, "all methods but RPBE": {"on_each_member's_sign": {"agree": 2, "disagree": 0}, "on_each_pair's_order": {"agree": 1, "disagree": 0}}, "all methods": {"on_each_member's_sign": {"agree": 2, "disagree": 0}, "on_each_pair's_order": {"agree": 1, "disagree": 0}}, "r²SCAN+rVV10 against rev-vdW-DF2": {"on_each_member's_sign": {"agree": 2, "disagree": 0}, "on_each_pair's_order": {"agree": 1, "disagree": 0}, "mean_difference": 0.045, "mean_absolute_difference_as_percent_of_the_mean_size": 10.5, "mean_absolute_difference_in_changes_between_members_as_percent_of_their_mean_size": 47.8}, "optB88-vdW against rev-vdW-DF2": {"on_each_member's_sign": {"agree": 2, "disagree": 0}, "on_each_pair's_order": {"agree": 1, "disagree": 0}, "mean_difference": -0.02, "mean_absolute_difference_as_percent_of_the_mean_size": 3.8, "mean_absolute_difference_in_changes_between_members_as_percent_of_their_mean_size": 0.0}, "RPBE against rev-vdW-DF2": {"on_each_member's_sign": {"agree": 2, "disagree": 0}, "on_each_pair's_order": {"agree": 1, "disagree": 0}, "mean_difference": -0.125, "mean_absolute_difference_as_percent_of_the_mean_size": 23.8, "mean_absolute_difference_in_changes_between_members_as_percent_of_their_mean_size": 73.9}}}]}